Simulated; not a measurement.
{"formula": "PuGa2", "space_group": "P6/mmm", "property": "surface energy and work function", "of": {"face": "(1 0 -1 0)", "termination": "Ga, with Pu at 1.30 Å beneath it as cut"}, "method": {"name": "r²SCAN on a slab", "program": "dft", "known_error": "In our r²SCAN tests on four faces of Fe and Ni, work functions were 0.25 to 1.0 eV too low, and Fe's mean surface energy matched measurement; other magnets' are untested."}, "notes": ["The slab was started in the crystal's magnetic order, and no other was tried at the face.", "Its f electrons can settle in other orbitals than the crystal's, which isn't checked directly. In our tests that moved a metal's surface energy by about 0.1 J/m², and made an oxide's far too high.", "The surface stress is rough: in our test on one face of a metal, it went from 0.8 to 1.9 N/m with the mesh and the thickness.", "The moments are sizes, for each element's outermost atoms, however deep those lie. Each is within a sphere whose radius is about 0.4 of its atom's shortest bond, so a change in that bond at the face changes the value by that alone.", "The cut breaks 25.7 Pu–Ga (3.13 Å) and 12.9 Ga–Ga (2.61 Å) bonds per nm², for the two new faces together.", "The slab is bare and stoichiometric. A learned potential (PET-OMat) chose its cut and starting positions, from which r²SCAN relaxed it. A reconstruction may have been missed, and no other thickness was tried.", "The values leave out spin–orbit coupling.", "The remaining notes are on the crystal's structure and ground state.", "A partly filled 5f shell has several states in r²SCAN, and a calculation can end in one that is up to 0.1 eV per atom above the lowest, with another gap and another ranking of the magnetic orders. In our tests, r²SCAN's volumes for metals with moments on plutonium ran from 6% too small to 10% too large.", "The ground state's moments on plutonium are the spins alone, without the orbital moments that spin–orbit coupling brings. The real moments on plutonium, and their order, may be quite different, and in many such metals they vanish.", "DFT can miss strong correlation in the 5f bands of plutonium, so the real states at the Fermi level may be quite different.", "r²SCAN can give a metal moments that are too large, or that the real one lacks, and can choose the wrong order."], "caution": "The crystal's structure or ground state is in some doubt; see the notes after the results.", "structure": {"cell": {"a": 4.521, "c": 3.441}, "sites": [["Pu", "1a", 0, 0, 0], ["Ga", "2d", "1/3", "2/3", 0.5]], "relaxed_in": "r²SCAN", "starting_structure": "a calculated one from the Materials Project", "slab": {"atoms": 12, "thickness_A": 15.7, "surface_cell": {"a": 3.44, "b": 4.52, "gamma": 90.0}}}, "values": {"surface_energy_J_per_m2": 1.27, "work_function_eV": 4.39, "tensile_surface_stress_averaged_over_directions_N_per_m": 1.7, "outer_atoms_move_out_from_slab_middle_A": {"Ga": 0.05}, "moment_within_spheres_of_topmost_atoms_μB": {"Pu": 5.23}, "their_moment_within_spheres_in_the_crystal_μB": {"Pu": 5.16}}, "ground_state": {"method": "r²SCAN", "program": "dft", "energy_above_hull_meV_per_atom": 0, "magnetic_order": "ferromagnetic", "kind_of_order_is_decided_in_this_method": false}, "notes_on_the_results": {"notes": ["Another cut of this face gives 1.34 J/m².", "The remaining notes are on the crystal's structure and ground state.", "The magnetic order is undecided, since the lowest states are too close to rank with confidence.", "Spin–orbit coupling takes the ground state's density of states at the Fermi level from 0.75 to 0.94 per eV per atom. So large a change may come from a sharp peak, and is then unreliable."]}, "run_times": {"this_property": ["The learned potential PET-OMat, first guess at the structure, which DFT may not use (3 atoms): 12 s on 4 vCPUs (AMD EPYC).", "The learned potential PET-OMat, screening and relaxations of candidate slabs, 3 runs (at most 96 atoms): from 22 s (1 face) to 1.7 min (12 faces) on 16 vCPUs (AMD EPYC), summing to 2.5 min.", "r²SCAN relaxation in a fixed cell, 4 runs (spin-polarised, cell with vacuum): from 93 s (12 atoms, 88 k-points, 4 steps) to 9.2 min (24 atoms, 44 k-points, 4 steps) on 16 vCPUs (AMD EPYC), summing to 18 min.", "r²SCAN single point, 2 runs (spin-polarised): 4.2 min (6 atoms, 1,632 k-points) and 7.6 min (15 atoms, 144 k-points, cell with vacuum) on 32 vCPUs (AMD EPYC).", "r²SCAN single point, 4 runs (spin-polarised): from 2.1 min (12 atoms, 192 k-points, cell with vacuum) to 7.8 min (24 atoms, 96 k-points, cell with vacuum) on 16 vCPUs (AMD EPYC), summing to 17 min.", "r²SCAN single point, 2 runs (spin-polarised): 47 s (3 atoms, 2,736 k-points) and 5.1 min (12 atoms, 144 k-points, cell with vacuum) on 4 vCPUs (AMD EPYC).", "Together these used 17 vCPU-hours.", "These runs were for 4 cuts of its faces together."]}}